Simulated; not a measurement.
{"step": "CH2NC(CH3)NCH* → CHNC(CH3)NCH* + H*", "face": "CoAl(110)", "about": "Part of a network of reactions for the thermal atomic layer deposition of CoAl on itself. The slab was cut from the crystal at rev-vdW-DF2's lattice (a = 2.839 Å), and is 6.2 Å thick, with its lowest 50% of atoms held and Al and Co outermost. It's the face that NiAl and RhAl have lowest in rev-vdW-DF2, and its surface energy is 5% above that of CoAl's own lowest, (210), at the middle of the film's range of chemical potentials. In rev-vdW-DF2's tests of this slab with Cl, CO and an adatom, a finer k-mesh than the energies' moved an energy of adsorption by up to 0.02 eV (0.8%), a wider cell (where the site was the same) by 0.006 eV (0.3%), and more held layers by 0.04 eV (1.9%), where the percentages are of those energies' mean size. The clean slab has no moment in rev-vdW-DF2, but r²SCAN+rVV10 has a magnetic state that is 41 meV an atom lower, which isn't used.", "method": "Plane-wave PAW DFT in our DFT code. rev-vdW-DF2 made the structures and vibrations, from starts that learned potentials proposed, and r²SCAN+rVV10, optB88-vdW and RPBE are single points on those structures. optB88-vdW is close kin to rev-vdW-DF2, so their agreement shows little, and RPBE has no dispersion, so it binds large fragments too weakly. A star marks what is adsorbed. Each fragment is alone in its cell on a clean face, where a film that grows is crowded and rough. Energies are electronic, with no zero-point energy unless they say so. The slab is Al32Co32, with its lowest 32 atoms held, in a cell of 0.91 nm² by 25 Å, with a dipole correction. Its k-mesh is 2×2 shifted for structures and 3×3 shifted for energies, which are extrapolated from a Gaussian smearing of 0.2 eV. Each energy had a search for lower electronic states. rev-vdW-DF2's also tested for a magnet, and the other methods have spin only where it found one. Wavenumbers are with the slab held still, so by the reduced mass the stretch of a bond to one of its atoms is too low, by up to about half where that atom is much the lighter. Reactants and products are each at their lowest found, and apart, from runs that aren't among those timed here. Atoms count as bonded within 1.22 times the sum of their covalent radii plus 0.1 Å, and hollows of different stacking aren't told apart.", "search": "The learned potential PET-MAD began 18 scans and 40 guesses with the bonds half made, and refined the lowest, which it also tried at 24 other places. Another learned potential climbed from 32 copies of the lowest tops. DFT tried 3 of the lowest paths, and a lower one may exist. Moves between sites and conformers are taken to be faster than the step. One calculator jumped between all these structures, which is the likely cause of any warning on its trajectory's energy.", "known_errors": ["Against 15 barriers of small molecules on Ru, Rh, Ir and NiAl, derived from measurements (three are those of functionals that match molecular beams, one of them RPBE), the mean absolute error was 0.41 eV (46% of the mean size) in rev-vdW-DF2, 0.50 (55%) in r²SCAN+rVV10, 0.35 (39%) in optB88-vdW and 0.16 (18%) in RPBE. On average rev-vdW-DF2 put the 7 from the gas 0.56 eV (77%) too low, the 5 splittings on the surface 0.29 eV (31%) too low and the 3 recombinations 0.28 eV (22%) too high. In rev-vdW-DF2, 29 differences between them of over 0.2 eV (0.87 on average) were 58% off, and 86% had the right sign. So rev-vdW-DF2 missed our pass mark (0.2 eV and 25%, with differences under 50% off and 85% right in sign). RPBE met it. Trends between faces are barely tested. No measured case had a halogen, a precursor or a large ligand, or was on Mo or a silicide.", "A random 162 steps were searched again on PET-MAD alone, about three times as hard and from another seed. In rev-vdW-DF2 its top was over 0.1 eV lower (about 14% of a typical barrier) in 24, and that much higher in 11. Only 10 of the lower ones were converged saddles that lead to the products, and those were at most 0.5 eV lower.", "As a test of the program alone, VASP made r²SCAN+rVV10 single points on the same structures for 1099 steps of smaller fragments without spin. Its barriers differed from our DFT code's by a mean 0.004 eV (0.6% of their mean size), and by at most 0.03."], "outcome": "The top is a saddle that was converged on DFT's forces, with a negative curvature along its mode. DFT relaxations from its two sides gave the structures before and after it. Those could stop at 0.05 eV/Å, so either may be a shelf and no true minimum.", "top_above_the_reactants_eV": {"rev-vdW-DF2": 0.28, "r²SCAN+rVV10": 0.22, "optB88-vdW": 0.41, "RPBE": 0.36, "range": "0.19 eV, 60% of their mean size (0.19 eV without RPBE)"}, "reaction_energy_eV": {"rev-vdW-DF2": -0.34, "r²SCAN+rVV10": -0.43, "optB88-vdW": -0.22, "RPBE": -0.27, "range": "0.21 eV, 67% of their mean size (0.21 eV without RPBE)", "signs": "agree"}, "rates": {"about": "By transition-state theory, at kT/h over the highest in free energy of the top and the two sides, with no tunnelling, diffusion or count of equivalent paths. Where two fragments meet, a constant is per site, and is to be multiplied by both coverages. The adsorbate's atoms vibrate harmonically on a rigid slab, with imaginary modes and those under 50 cm⁻¹ raised to that, which understates the entropy of what is loosely bound.", "°C": [200, 300, 400], "forward": {"rev-vdW-DF2_zero_point_change_to_the_top_eV": -0.15, "rev-vdW-DF2_prefactor_over_the_top_at_300_°C_per_s": "7.8e+12", "log10_rate_constant_per_s": {"rev-vdW-DF2": [11.4, 11.7, 12.0], "r²SCAN+rVV10": [12.2, 12.4, 12.5], "optB88-vdW": [10.1, 10.6, 11.0], "RPBE": [10.6, 11.1, 11.4], "range": [2.1, 1.8, 1.5], "range_without_RPBE": [2.1, 1.8, 1.5]}}, "backward": {"rev-vdW-DF2_zero_point_change_to_the_top_eV": 0.01, "rev-vdW-DF2_prefactor_over_the_top_at_300_°C_per_s": "6.5e+12", "log10_rate_constant_per_s": {"rev-vdW-DF2": [6.1, 7.3, 8.1], "r²SCAN+rVV10": [5.8, 7.1, 7.9], "optB88-vdW": [6.0, 7.2, 8.0], "RPBE": [6.0, 7.2, 8.1], "range": [0.3, 0.2, 0.2], "range_without_RPBE": [0.3, 0.2, 0.2]}}}, "in_rev-vdW-DF2": {"apart": {"CH2NC(CH3)NCH*": "C to 2 Co; N to 1 Al and 1 Co (×2); C to 1 Co", "CHNC(CH3)NCH*": "C to 1 Al and 2 Co; N to 1 Al and 1 Co (×2); C to 2 Co", "H*": "H to 2 Co"}, "along_the_path": {"before": {"eV_against_the_top_on_the_structures_mesh": -0.2, "parting_C10–H11_Å": 1.17, "bonded": "C to 1 Al and 2 Co; N to 1 Al and 1 Co (×2); C to 2 Co; H to 1 Co"}, "top": {"eV_against_the_top_on_the_structures_mesh": 0.0, "parting_C10–H11_Å": 1.61, "bonded": "C to 1 Al and 2 Co; N to 1 Al and 1 Co (×2); C to 2 Co; H to 1 Co"}, "after": {"eV_against_the_top_on_the_structures_mesh": -0.47, "parting_C10–H11_Å": 2.86, "bonded": "C to 1 Al and 2 Co; N to 1 Al and 1 Co (×2); C to 2 Co; H to 2 Co"}}, "at_the_top": {"bonds_to_the_slab_Å": {"C1–Co(s)": [1.92, 2.1], "C1–Al(s)": [2.53], "N3–Co(s)": [1.88], "N3–Al(s)": [2.24], "N9–Al(s)": [1.92], "N9–Co(s)": [2.06], "C10–Co(s)": [1.98, 1.99], "H11–Co(s)": [1.52]}, "own_bonds_Å": {"C1–N3": 1.4, "N3–C4": 1.33, "C4–C5": 1.49, "C4–N9": 1.39, "N9–C10": 1.41}, "bader_charge_e": -1.72, "bader_charges_e": {"C1": -0.04, "N3": -1.38, "C4": 0.88, "C5": 0.04, "N9": -1.36, "C10": 0.03}, "work_function_eV": {"clean": 5.0, "with_it": 3.73}, "d_band_centre_of_the_bonded_atoms_when_clean_eV": -0.72, "largest_move_of_a_slab_atom_Å": 0.27, "wavenumbers_cm-1": "714i 97 108 161 224 260 264 328 330 356 447 495 521 549 563 657 731 796 859 917 994 1069 1157 1180 1209 1270 1352 1412 1418 1472 1866 2929 2931 2982 2991 3032", "structure_Å": "C1 0.00 0.00 1.44; H2 -0.47 0.39 2.36; N3 0.25 -1.37 1.45; C4 0.97 -2.31 2.06; C5 1.78 -2.10 3.29; H6 2.75 -2.60 3.19; H7 1.96 -1.03 3.44; H8 1.27 -2.50 4.17; N9 0.91 -3.51 1.35; C10 1.56 -4.75 1.42; H11 0.39 -5.84 1.42; H12 2.07 -4.99 2.37; Al(s) -1.76 1.05 -0.04; Co(s) 0.71 0.94 -0.08; Co(s) -0.83 -1.19 -0.08; Al(s) 1.73 -1.29 -0.23; Al(s) -0.26 -3.59 -0.17; Co(s) 2.33 -3.74 -0.11; Co(s) 0.87 -5.93 -0.02"}}, "run_times": ["a search for a fragment's poses with the learned potential PET-MAD (76 atoms): 441 s on 16 vCPUs (AMD EPYC).", "a search for a step's saddles with the learned potential PET-MAD (76 atoms): 443 s on 16 vCPUs (Intel Xeon).", "rev-vdW-DF2 search for a saddle and its ends in our DFT code, with the learned potential PET-MAD choosing the steps (76 atoms): 1,225 s on 16 vCPUs (Intel Xeon).", "rev-vdW-DF2 relaxation of a slab in our DFT code (64 atoms): 17 s on 16 vCPUs (AMD EPYC).", "rev-vdW-DF2 single point on a slab in our DFT code, with a search for lower electronic states, 3 runs (64 to 76 atoms): 11 to 375 s each on 16 vCPUs (AMD EPYC).", "r²SCAN+rVV10 single point on a slab in our DFT code, with a search for lower electronic states, 2 runs (64 to 76 atoms): 66 to 152 s each on 16 vCPUs (AMD EPYC, Intel Xeon).", "optB88-vdW single point on a slab in our DFT code, with a search for lower electronic states, 2 runs (64 to 76 atoms): 23 to 60 s each on 16 vCPUs (AMD EPYC).", "RPBE single point on a slab in our DFT code, with a search for lower electronic states, 2 runs (64 to 76 atoms): 18 to 24 s each on 16 vCPUs (AMD EPYC).", "searches for saddles and their ends with a learned potential, and not DFT (76 atoms): 24 s on one shared H100.", "rev-vdW-DF2 force constants of an adsorbate by finite differences in our DFT code, 2 runs (76 atoms): 681 to 965 s each on 16 vCPUs (AMD EPYC, Intel Xeon)."]}